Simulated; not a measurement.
{"pair": "Xe–La", "atomic_numbers": [54, 57], "series": ["Short-range repulsion between Xe and another atom", "Short-range repulsion between La and another atom"], "about": "The energy of two neutral atoms as they're pushed together, over that of the separate atoms in the same method. It sets how an ion scatters and slows in plasma etching, sputtering and implantation. Each value is that of the lowest electronic state found with the nuclei at rest. A real collision can be too fast to stay in that state, and can eject electrons, and in a solid the neighbours change the last few eV.", "method": "All-electron calculations in PySCF, spin-unrestricted, with scalar relativity (spin-free X2C), Gaussian nuclei, density fitting and no spin–orbit coupling. The basis is Dyall's uncontracted all-electron triple-zeta one, to which we added even-tempered diffuse functions, and d and f functions in its gaps. It has no counterpoise correction. Of the functionals, r²SCAN is the main one, and only ωB97M-V has a term for dispersion.", "search": "At each distance r²SCAN searched the spins and the numbers of filled σ, π, δ and φ orbitals, in the like double-zeta basis, with real orbitals and the symmetry C2v. It moved one electron at a time, tried the neighbouring distances' configurations and orbitals, and tried opposite spins on the two atoms. The other methods ranked up to twelve of its configurations within 2 eV of its lowest, in that basis. Its own lowest few and each of theirs were then run in the triple-zeta basis, where each method gives its lowest. They all start from r²SCAN's orbitals, so they can miss a state that it puts higher or lacks, as where Hartree–Fock would part the two spins further, or slide into another of the same symmetry. No solution's stability was tested, so one may be a saddle point, and too high. For each free atom, up to eight within 2 eV were run in every method. A d-block atom was also run from every high-spin filling of its s and d orbitals, and of their hybrids. Under about 100 eV, Hartree–Fock then made a like search of its own for the pair, and gives the lower of its two results. MP2 and CCSD(T) weren't run on that search's states.", "correlated_methods": "CCSD(T) is unrestricted MP2 in the triple-zeta basis, plus the difference between CCSD(T) and MP2 in the double-zeta one, without its highest empty orbitals. For the pair it's the lowest over the configurations that are lowest in r²SCAN, ωB97M-V or MP2. A run with an amplitude over 0.6 has broken down, and isn't counted, for the pair or for an atom. CCSD(T) also needs the same Hartree–Fock determinant in both bases. So under 100 eV it isn't given where a jump in the difference between their MP2 correlation energies suggests otherwise, as at about 0.2% of points. MP2 and CCSD(T) correlate the outer 29 of the 111 electrons, and are given only at distances where a gap still lies between those and the rest. In MP2 tests of four heavy pairs that freeze shallow shells, that raised the repulsion by up to 4% at 20 to 110 eV, and by up to 16% at a few eV.", "formulas": "ZBL, Kr–C and Molière aren't calculations of this pair. They're the general screened Coulomb formulas that simulators of sputtering and implantation use, with the last two on Firsov's screening length, as in SDTrimSP's manual (Mutzke et al., report IPP 2019-02).", "numerical_checks": "A sample of 89 pairs was searched again, about twice as widely. Atoms with open d shells are the hardest to search, and there is one such atom in 39 of those pairs, and two in 14. Of the sample's 1845 distances, the second search was over 0.05 eV lower at 5 (at worst by 0.08 eV, for Mg–La at 2.2 Å, or 4% of its energy of 2.11 eV), and the first at 4 (at worst by 0.12 eV, for Br–Zr at 2 Å, or 7.1% of its energy of -1.67 eV). At 24 test geometries of 12 pairs, a much finer grid, exact integrals on the same density, and dropping fewer nearly dependent functions each moved r²SCAN's repulsion by at most 0.004 eV, and at most 0.7%.", "lab_check": "This sort of pair hasn't been checked against measurements, which we have only for pairs of noble gases. Pairs of noble gases missed our check against 26 curves of 14 pairs, which were fitted to the scattering of fast beams between 1954 and 1974, and mostly come from one review (Leonas, Sov. Phys. Usp. 15, 266 (1973)). At the middles of those curves, from 0.4 to 78 eV, r²SCAN's closest approach is off by a mean 5.4% (the mark was 5%, the signed mean is +3.7% and the worst 13%), CCSD(T)'s by 5.4% and the ZBL formula's by 9.7%. In its changes between pairs, of a mean 0.61 Å, r²SCAN is off by 21% (the mark was a third), with the right sign in 219 of the 222 over 0.1 Å.", "doubts": ["CCSD(T) puts the free La atom's configuration that is lowest in r²SCAN 0.4 eV over another. So the two methods' curves end in unlike atoms, and r²SCAN's last few eV are less sure, as are the formulas' errors against them.", "Some of these results are doubtful; see the notes after them."], "free_atoms_in_r²SCAN": {"Xe": {"spin": 0, "highest_filled_level_eV": -8.59}, "La": {"spin": 3, "highest_filled_level_eV": -2.94, "spin_in_other_methods": {"LDA": 1, "PBE0": 1, "ωB97M-V": 1, "MP2": 1, "CCSD(T)": 1}}}, "energies_eV": [{"distance_Å": 0.35, "r²SCAN": 10744.0, "LDA": 10713.7, "PBE0": 10739.8, "ωB97M-V": 10745.9, "Hartree–Fock": 10774.0, "ZBL": 11323.8, "Kr–C": 10250.6, "Molière": 11716.3}, {"distance_Å": 0.4, "r²SCAN": 7417.2, "LDA": 7390.0, "PBE0": 7413.0, "ωB97M-V": 7419.0, "Hartree–Fock": 7444.1, "MP2": 7433.5, "CCSD(T)": 7436.7, "ZBL": 7782.9, "Kr–C": 6981.7, "Molière": 8347.9}, {"distance_Å": 0.45, "r²SCAN": 5297.5, "LDA": 5275.4, "PBE0": 5295.3, "ωB97M-V": 5300.3, "Hartree–Fock": 5323.6, "MP2": 5312.9, "CCSD(T)": 5316.1, "ZBL": 5501.3, "Kr–C": 4884.6, "Molière": 6072.9}, {"distance_Å": 0.5, "r²SCAN": 3818.2, "LDA": 3798.4, "PBE0": 3817.1, "ωB97M-V": 3821.8, "Hartree–Fock": 3847.5, "MP2": 3831.2, "CCSD(T)": 3836.7, "ZBL": 3977.6, "Kr–C": 3494.2, "Molière": 4486.0}, {"distance_Å": 0.6, "r²SCAN": 2089.1, "LDA": 2073.7, "PBE0": 2090.0, "ωB97M-V": 2093.7, "Hartree–Fock": 2120.9, "MP2": 2099.6, "CCSD(T)": 2107.3, "ZBL": 2191.8, "Kr–C": 1884.9, "Molière": 2528.7}, {"distance_Å": 0.7, "r²SCAN": 1272.3, "LDA": 1259.3, "PBE0": 1273.1, "ωB97M-V": 1276.4, "Hartree–Fock": 1301.0, "MP2": 1281.1, "CCSD(T)": 1287.1, "ZBL": 1273.2, "Kr–C": 1072.3, "Molière": 1469.4}, {"distance_Å": 0.8, "r²SCAN": 804.0, "LDA": 793.8, "PBE0": 804.7, "ωB97M-V": 807.4, "Hartree–Fock": 826.6, "MP2": 811.9, "CCSD(T)": 816.2, "ZBL": 769.3, "Kr–C": 633.7, "Molière": 872.2}, {"distance_Å": 0.9, "r²SCAN": 520.3, "LDA": 511.8, "PBE0": 520.7, "ωB97M-V": 522.5, "Hartree–Fock": 538.5, "MP2": 528.2, "CCSD(T)": 530.7, "ZBL": 479.6, "Kr–C": 384.9, "Molière": 526.1}, {"distance_Å": 1.0, "r²SCAN": 346.1, "LDA": 339.4, "PBE0": 346.6, "ωB97M-V": 347.8, "Hartree–Fock": 361.8, "MP2": 352.8, "CCSD(T)": 354.8, "ZBL": 307.0, "Kr–C": 238.6, "Molière": 321.3}, {"distance_Å": 1.1, "r²SCAN": 239.5, "LDA": 234.1, "PBE0": 240.0, "ωB97M-V": 241.1, "Hartree–Fock": 252.6, "MP2": 245.6, "CCSD(T)": 246.9, "ZBL": 201.1, "Kr–C": 150.1, "Molière": 198.2}, {"distance_Å": 1.2, "r²SCAN": 170.7, "LDA": 165.9, "PBE0": 171.1, "ωB97M-V": 172.0, "Hartree–Fock": 181.6, "MP2": 175.5, "CCSD(T)": 176.7, "ZBL": 134.5, "Kr–C": 95.55, "Molière": 123.3}, {"distance_Å": 1.3, "r²SCAN": 123.5, "LDA": 119.3, "PBE0": 123.7, "ωB97M-V": 124.5, "Hartree–Fock": 132.9, "MP2": 127.1, "CCSD(T)": 128.2, "ZBL": 91.63, "Kr–C": 61.36, "Molière": 77.24}, {"distance_Å": 1.4, "r²SCAN": 89.81, "LDA": 86.28, "PBE0": 90.28, "ωB97M-V": 91.05, "Hartree–Fock": 97.84, "MP2": 93.08, "CCSD(T)": 94.06, "ZBL": 63.51, "Kr–C": 39.69, "Molière": 48.67}, {"distance_Å": 1.5, "r²SCAN": 65.42, "LDA": 62.5, "PBE0": 65.74, "ωB97M-V": 66.76, "Hartree–Fock": 72.1, "MP2": 67.97, "CCSD(T)": 68.99, "ZBL": 44.7, "Kr–C": 25.83, "Molière": 30.83}, {"distance_Å": 1.6, "r²SCAN": 47.41, "LDA": 44.73, "PBE0": 47.41, "ωB97M-V": 48.32, "Hartree–Fock": 53.17, "MP2": 48.89, "CCSD(T)": 49.85, "ZBL": 31.91, "Kr–C": 16.89, "Molière": 19.61}, {"distance_Å": 1.8, "r²SCAN": 24.58, "LDA": 22.28, "PBE0": 24.4, "ωB97M-V": 24.87, "Hartree–Fock": 28.73, "MP2": 25.14, "CCSD(T)": 25.83, "ZBL": 16.85, "Kr–C": 7.313, "Molière": 8.028}, {"distance_Å": 2.0, "r²SCAN": 12.72, "LDA": 10.95, "PBE0": 12.54, "ωB97M-V": 12.85, "Hartree–Fock": 15.75, "MP2": 12.94, "CCSD(T)": 13.48, "ZBL": 9.248, "Kr–C": 3.207, "Molière": 3.327}, {"distance_Å": 2.2, "r²SCAN": 6.631, "LDA": 5.248, "PBE0": 6.463, "ωB97M-V": 6.643, "Hartree–Fock": 8.77, "MP2": 6.751, "CCSD(T)": 7.05, "ZBL": 5.227, "Kr–C": 1.421, "Molière": 1.393}, {"distance_Å": 2.4, "r²SCAN": 3.344, "LDA": 2.334, "PBE0": 3.214, "ωB97M-V": 3.342, "Hartree–Fock": 4.896, "MP2": 3.519, "CCSD(T)": 3.69, "ZBL": 3.02, "Kr–C": 0.635, "Molière": 0.588}, {"distance_Å": 2.6, "r²SCAN": 1.615, "LDA": 0.885, "PBE0": 1.526, "ωB97M-V": 1.599, "Hartree–Fock": 2.715, "MP2": 1.746, "CCSD(T)": 1.838, "ZBL": 1.774, "Kr–C": 0.286, "Molière": 0.25}, {"distance_Å": 2.8, "r²SCAN": 0.744, "LDA": 0.227, "PBE0": 0.691, "ωB97M-V": 0.729, "Hartree–Fock": 1.507, "MP2": 0.857, "CCSD(T)": 0.893, "ZBL": 1.055, "Kr–C": 0.129, "Molière": 0.107}, {"distance_Å": 3.0, "r²SCAN": 0.321, "LDA": -0.042, "PBE0": 0.299, "ωB97M-V": 0.317, "Hartree–Fock": 0.856, "MP2": 0.43, "CCSD(T)": 0.43, "ZBL": 0.633, "Kr–C": 0.059, "Molière": 0.046}, {"distance_Å": 3.25, "r²SCAN": 0.084, "LDA": -0.134, "PBE0": 0.104, "ωB97M-V": 0.109, "Hartree–Fock": 0.451, "MP2": 0.207, "CCSD(T)": 0.182, "ZBL": 0.338, "Kr–C": 0.022, "Molière": 0.016}, {"distance_Å": 3.5, "r²SCAN": 0.003, "LDA": -0.134, "PBE0": 0.039, "ωB97M-V": 0.039, "Hartree–Fock": 0.264, "MP2": 0.126, "CCSD(T)": 0.09, "ZBL": 0.182, "Kr–C": 0.008, "Molière": 0.006}, {"distance_Å": 3.75, "r²SCAN": -0.02, "LDA": -0.116, "PBE0": 0.015, "ωB97M-V": 0.012, "Hartree–Fock": 0.171, "MP2": 0.093, "CCSD(T)": 0.052, "ZBL": 0.098, "Kr–C": 0.003, "Molière": 0.002}], "closest_approach": {"about": "The turning point of a head-on collision with that energy in the centre-of-mass frame, by interpolating each method's energies.", "values": [{"energy_eV": 1, "distance_Å": {"r²SCAN": 2.725, "LDA": 2.577, "PBE0": 2.708, "ωB97M-V": 2.721, "Hartree–Fock": 2.943, "MP2": 2.756, "CCSD(T)": 2.769, "ZBL": 2.821, "Kr–C": 2.287, "Molière": 2.277}, "formulas'_errors_in_%_of_r²SCAN's_distance": {"ZBL": 3.5, "Kr–C": -16.1, "Molière": -16.5}, "of_the_methods_but_Hartree–Fock": {"spread_in_%_of_r²SCAN's_distance": 7.0, "against_ZBL": "all stop the atoms closer together"}}, {"energy_eV": 3, "distance_Å": {"r²SCAN": 2.431, "LDA": 2.341, "PBE0": 2.419, "ωB97M-V": 2.43, "Hartree–Fock": 2.566, "MP2": 2.447, "CCSD(T)": 2.461, "ZBL": 2.403, "Kr–C": 2.016, "Molière": 2.024}, "formulas'_errors_in_%_of_r²SCAN's_distance": {"ZBL": -1.2, "Kr–C": -17.0, "Molière": -16.7}, "of_the_methods_but_Hartree–Fock": {"spread_in_%_of_r²SCAN's_distance": 4.9, "against_ZBL": "they disagree on the sign"}}, {"energy_eV": 10, "distance_Å": {"r²SCAN": 2.074, "LDA": 2.025, "PBE0": 2.069, "ωB97M-V": 2.076, "Hartree–Fock": 2.155, "MP2": 2.079, "CCSD(T)": 2.092, "ZBL": 1.973, "Kr–C": 1.725, "Molière": 1.751}, "formulas'_errors_in_%_of_r²SCAN's_distance": {"ZBL": -4.9, "Kr–C": -16.8, "Molière": -15.6}, "of_the_methods_but_Hartree–Fock": {"spread_in_%_of_r²SCAN's_distance": 3.2, "against_ZBL": "all stop the atoms farther apart"}}, {"energy_eV": 30, "distance_Å": {"r²SCAN": 1.739, "LDA": 1.715, "PBE0": 1.738, "ωB97M-V": 1.743, "Hartree–Fock": 1.786, "MP2": 1.747, "CCSD(T)": 1.754, "ZBL": 1.619, "Kr–C": 1.465, "Molière": 1.506}, "formulas'_errors_in_%_of_r²SCAN's_distance": {"ZBL": -6.9, "Kr–C": -15.8, "Molière": -13.4}, "of_the_methods_but_Hartree–Fock": {"spread_in_%_of_r²SCAN's_distance": 2.3, "against_ZBL": "all stop the atoms farther apart"}}, {"energy_eV": 100, "distance_Å": {"r²SCAN": 1.366, "LDA": 1.354, "PBE0": 1.367, "ωB97M-V": 1.37, "Hartree–Fock": 1.393, "MP2": 1.377, "CCSD(T)": 1.38, "ZBL": 1.277, "Kr–C": 1.19, "Molière": 1.245}, "formulas'_errors_in_%_of_r²SCAN's_distance": {"ZBL": -6.5, "Kr–C": -12.9, "Molière": -8.9}, "of_the_methods_but_Hartree–Fock": {"spread_in_%_of_r²SCAN's_distance": 1.9, "against_ZBL": "all stop the atoms farther apart"}}, {"energy_eV": 300, "distance_Å": {"r²SCAN": 1.038, "LDA": 1.032, "PBE0": 1.038, "ωB97M-V": 1.039, "Hartree–Fock": 1.051, "MP2": 1.044, "CCSD(T)": 1.045, "ZBL": 1.005, "Kr–C": 0.952, "Molière": 1.014}, "formulas'_errors_in_%_of_r²SCAN's_distance": {"ZBL": -3.1, "Kr–C": -8.3, "Molière": -2.3}, "of_the_methods_but_Hartree–Fock": {"spread_in_%_of_r²SCAN's_distance": 1.2, "against_ZBL": "all stop the atoms farther apart"}}, {"energy_eV": 1000, "distance_Å": {"r²SCAN": 0.752, "LDA": 0.749, "PBE0": 0.752, "ωB97M-V": 0.753, "Hartree–Fock": 0.757, "MP2": 0.753, "CCSD(T)": 0.755, "ZBL": 0.747, "Kr–C": 0.713, "Molière": 0.773}, "formulas'_errors_in_%_of_r²SCAN's_distance": {"ZBL": -0.6, "Kr–C": -5.2, "Molière": 2.9}, "of_the_methods_but_Hartree–Fock": {"spread_in_%_of_r²SCAN's_distance": 0.7, "against_ZBL": "all stop the atoms farther apart"}}, {"energy_eV": 3000, "distance_Å": {"r²SCAN": 0.538, "LDA": 0.537, "PBE0": 0.538, "ωB97M-V": 0.538, "Hartree–Fock": 0.54, "MP2": 0.539, "CCSD(T)": 0.539, "ZBL": 0.546, "Kr–C": 0.524, "Molière": 0.57}, "formulas'_errors_in_%_of_r²SCAN's_distance": {"ZBL": 1.5, "Kr–C": -2.7, "Molière": 5.8}, "of_the_methods_but_Hartree–Fock": {"spread_in_%_of_r²SCAN's_distance": 0.4, "against_ZBL": "all stop the atoms closer together"}}]}, "momentum_transfer_cross_section": {"about": "The classical scattering integral of 1 − cos θ over the impact area, at that energy in the centre-of-mass frame, by our own quadrature. A calculated curve counts only where it's positive, so the pair's attraction is left out. The nuclear stopping is the energy that the moving atom loses to one at rest, integrated over the impact area, and so is that area times half its loss in a head-on collision. It's for the elements' mean masses, and leaves out electronic stopping.", "values": [{"energy_eV": 100, "area_Å²": {"r²SCAN": 6.87, "LDA": 6.75, "PBE0": 6.88, "ωB97M-V": 6.92, "Hartree–Fock": 7.15, "MP2": 6.96, "CCSD(T)": 7.01, "ZBL": 5.89, "Kr–C": 5.04, "Molière": 5.44}, "formulas'_errors_in_%_of_r²SCAN's_area": {"ZBL": -14.2, "Kr–C": -26.6, "Molière": -20.7}, "nuclear_stopping": {"Xe on La": {"energy_in_the_laboratory_eV": 195, "eV_Å²": {"r²SCAN": 667.0, "ZBL": 572.0}}, "La on Xe": {"energy_in_the_laboratory_eV": 206, "eV_Å²": {"r²SCAN": 706.0, "ZBL": 606.0}}}}, {"energy_eV": 300, "area_Å²": {"r²SCAN": 4.11, "LDA": 4.06, "PBE0": 4.12, "ωB97M-V": 4.13, "Hartree–Fock": 4.24, "MP2": 4.17, "CCSD(T)": 4.18, "ZBL": 3.72, "Kr–C": 3.31, "Molière": 3.7}, "formulas'_errors_in_%_of_r²SCAN's_area": {"ZBL": -9.6, "Kr–C": -19.5, "Molière": -9.9}, "nuclear_stopping": {"Xe on La": {"energy_in_the_laboratory_eV": 584, "eV_Å²": {"r²SCAN": 1200.0, "ZBL": 1080.0}}, "La on Xe": {"energy_in_the_laboratory_eV": 617, "eV_Å²": {"r²SCAN": 1270.0, "ZBL": 1150.0}}}}, {"energy_eV": 1000, "area_Å²": {"r²SCAN": 2.19, "LDA": 2.17, "PBE0": 2.19, "ωB97M-V": 2.19, "Hartree–Fock": 2.22, "MP2": 2.2, "CCSD(T)": 2.21, "ZBL": 2.11, "Kr–C": 1.92, "Molière": 2.24}, "formulas'_errors_in_%_of_r²SCAN's_area": {"ZBL": -3.3, "Kr–C": -12.1, "Molière": 2.3}, "nuclear_stopping": {"Xe on La": {"energy_in_the_laboratory_eV": 1945, "eV_Å²": {"r²SCAN": 2120.0, "ZBL": 2060.0}}, "La on Xe": {"energy_in_the_laboratory_eV": 2058, "eV_Å²": {"r²SCAN": 2250.0, "ZBL": 2170.0}}}}, {"energy_eV": 3000, "area_Å²": {"r²SCAN": 1.15, "LDA": 1.14, "PBE0": 1.15, "ωB97M-V": 1.15, "Hartree–Fock": 1.16, "MP2": 1.15, "CCSD(T)": 1.16, "ZBL": 1.17, "Kr–C": 1.08, "Molière": 1.28}, "formulas'_errors_in_%_of_r²SCAN's_area": {"ZBL": 1.9, "Kr–C": -6.5, "Molière": 11.0}, "nuclear_stopping": {"Xe on La": {"energy_in_the_laboratory_eV": 5836, "eV_Å²": {"r²SCAN": 3350.0, "ZBL": 3420.0}}, "La on Xe": {"energy_in_the_laboratory_eV": 6174, "eV_Å²": {"r²SCAN": 3550.0, "ZBL": 3620.0}}}}]}, "electronic_states": {"about": "In r²SCAN. The screening is the energy as a share of the bare nuclei's repulsion. The spin is the excess of electrons with one spin over those with the other, or 2S. Where S² is well over S(S + 1), the determinant mixes several spin states, and its spin needn't be the true ground state's. Other methods' spins are given where their lowest configuration's differs. A dipole is positive if the second atom's end is. The next configuration's energy is over the lowest's, and is given only where one that was run lies within 1 eV. It has to differ in its numbers of σ, π, δ or φ electrons, or of doubly filled orbitals.", "values": [{"distance_Å": 0.35, "screening": 0.0848, "electrons": "38 σ, 48 π, 21 δ, 4 φ", "spin": 1, "S²": 0.76, "highest_filled_level_eV": -3.61, "dipole_D": -2.19, "next_configuration_eV": 0.7, "starts_tried": 17}, {"distance_Å": 0.4, "screening": 0.0669, "electrons": "39 σ, 48 π, 20 δ, 4 φ", "spin": 1, "S²": 0.75, "highest_filled_level_eV": -2.28, "dipole_D": -1.75, "next_configuration_eV": 0.95, "starts_tried": 9}, {"distance_Å": 0.45, "screening": 0.0538, "electrons": "39 σ, 48 π, 20 δ, 4 φ", "spin": 1, "S²": 0.75, "highest_filled_level_eV": -2.18, "dipole_D": -2.32, "starts_tried": 10}, {"distance_Å": 0.5, "screening": 0.0431, "electrons": "40 σ, 47 π, 20 δ, 4 φ", "spin": 1, "S²": 0.75, "highest_filled_level_eV": -7.57, "dipole_D": 0.44, "next_configuration_eV": 0.73, "starts_tried": 9}, {"distance_Å": 0.6, "screening": 0.0283, "electrons": "40 σ, 47 π, 20 δ, 4 φ", "spin": 1, "S²": 0.75, "highest_filled_level_eV": -5.71, "dipole_D": 0.54, "starts_tried": 11}, {"distance_Å": 0.7, "screening": 0.0201, "electrons": "41 σ, 48 π, 20 δ, 2 φ", "spin": 1, "S²": 1.76, "highest_filled_level_eV": -3.83, "dipole_D": -0.56, "next_configuration_eV": 0.08, "starts_tried": 21}, {"distance_Å": 0.8, "screening": 0.0145, "electrons": "43 σ, 48 π, 20 δ", "spin": 5, "S²": 8.8, "highest_filled_level_eV": -4.35, "dipole_D": 1.23, "spin_in_other_methods": {"LDA": 1, "MP2": 1}, "next_configuration_eV": 0.52, "starts_tried": 21}, {"distance_Å": 0.9, "screening": 0.0106, "electrons": "43 σ, 49 π, 19 δ", "spin": 3, "S²": 3.82, "highest_filled_level_eV": -3.52, "dipole_D": 0.69, "spin_in_other_methods": {"LDA": 1, "PBE0": 1, "ωB97M-V": 1, "Hartree–Fock": 1, "MP2": 1}, "next_configuration_eV": 0.04, "starts_tried": 26}, {"distance_Å": 1.0, "screening": 0.00781, "electrons": "43 σ, 48 π, 20 δ", "spin": 1, "S²": 0.77, "highest_filled_level_eV": -3.02, "dipole_D": 1.16, "next_configuration_eV": 0.73, "starts_tried": 17}, {"distance_Å": 1.1, "screening": 0.00594, "electrons": "43 σ, 48 π, 20 δ", "spin": 1, "S²": 0.76, "highest_filled_level_eV": -2.57, "dipole_D": 1.42, "next_configuration_eV": 0.54, "starts_tried": 15}, {"distance_Å": 1.2, "screening": 0.00462, "electrons": "43 σ, 48 π, 20 δ", "spin": 1, "S²": 0.76, "highest_filled_level_eV": -2.42, "dipole_D": 0.84, "next_configuration_eV": 0.19, "starts_tried": 15}, {"distance_Å": 1.3, "screening": 0.00362, "electrons": "42 σ, 49 π, 20 δ", "spin": 1, "S²": 1.11, "highest_filled_level_eV": -2.05, "dipole_D": 1.28, "next_configuration_eV": 0.05, "starts_tried": 20}, {"distance_Å": 1.4, "screening": 0.00284, "electrons": "43 σ, 50 π, 18 δ", "spin": 5, "S²": 8.76, "highest_filled_level_eV": -3.07, "dipole_D": 0.82, "spin_in_other_methods": {"LDA": 1, "PBE0": 1, "ωB97M-V": 1, "MP2": 1, "CCSD(T)": 1}, "next_configuration_eV": 0.17, "starts_tried": 22}, {"distance_Å": 1.5, "screening": 0.00221, "electrons": "44 σ, 49 π, 18 δ", "spin": 5, "S²": 8.76, "highest_filled_level_eV": -2.91, "dipole_D": -0.27, "spin_in_other_methods": {"LDA": 3, "ωB97M-V": 3, "MP2": 3}, "next_configuration_eV": 0.3, "starts_tried": 23}, {"distance_Å": 1.6, "screening": 0.00171, "electrons": "45 σ, 48 π, 18 δ", "spin": 3, "S²": 3.77, "highest_filled_level_eV": -3.1, "dipole_D": -0.03, "next_configuration_eV": 0.5, "starts_tried": 17}, {"distance_Å": 1.8, "screening": 0.000998, "electrons": "46 σ, 48 π, 17 δ", "spin": 1, "S²": 0.76, "highest_filled_level_eV": -3.01, "dipole_D": 0.77, "spin_in_other_methods": {"Hartree–Fock": 3}, "next_configuration_eV": 0.02, "starts_tried": 20}, {"distance_Å": 2.0, "screening": 0.000574, "electrons": "46 σ, 48 π, 17 δ", "spin": 1, "S²": 0.76, "highest_filled_level_eV": -2.7, "dipole_D": 0.83, "next_configuration_eV": 0.2, "starts_tried": 20}, {"distance_Å": 2.2, "screening": 0.000329, "electrons": "46 σ, 48 π, 17 δ", "spin": 1, "S²": 0.77, "highest_filled_level_eV": -2.67, "dipole_D": 0.33, "next_configuration_eV": 0.04, "starts_tried": 23}, {"distance_Å": 2.4, "screening": 0.000181, "electrons": "46 σ, 49 π, 16 δ", "spin": 1, "S²": 1.47, "highest_filled_level_eV": -2.58, "dipole_D": -0.97, "next_configuration_eV": 0.09, "starts_tried": 26}, {"distance_Å": 2.6, "screening": 9.47e-05, "electrons": "46 σ, 49 π, 16 δ", "spin": 1, "S²": 1.51, "highest_filled_level_eV": -2.69, "dipole_D": -1.43, "spin_in_other_methods": {"Hartree–Fock": 3}, "next_configuration_eV": 0.05, "starts_tried": 22}, {"distance_Å": 2.8, "screening": 4.7e-05, "electrons": "46 σ, 49 π, 16 δ", "spin": 1, "S²": 1.55, "highest_filled_level_eV": -2.79, "dipole_D": -1.77, "spin_in_other_methods": {"Hartree–Fock": 3}, "next_configuration_eV": 0.03, "starts_tried": 27}, {"distance_Å": 3.0, "screening": 2.17e-05, "electrons": "45 σ, 49 π, 17 δ", "spin": 3, "S²": 3.76, "highest_filled_level_eV": -2.58, "dipole_D": -1.71, "spin_in_other_methods": {"LDA": 1, "PBE0": 1, "ωB97M-V": 1, "MP2": 1, "CCSD(T)": 1}, "next_configuration_eV": 0.0, "starts_tried": 30}, {"distance_Å": 3.25, "screening": 6.18e-06, "electrons": "45 σ, 49 π, 17 δ", "spin": 3, "S²": 3.75, "highest_filled_level_eV": -2.67, "dipole_D": -1.73, "spin_in_other_methods": {"LDA": 1, "PBE0": 1, "ωB97M-V": 1, "MP2": 1, "CCSD(T)": 1}, "next_configuration_eV": 0.02, "starts_tried": 28}, {"distance_Å": 3.5, "screening": 2.68e-07, "electrons": "45 σ, 49 π, 17 δ", "spin": 3, "S²": 3.75, "highest_filled_level_eV": -2.76, "dipole_D": -1.58, "spin_in_other_methods": {"LDA": 1, "PBE0": 1, "ωB97M-V": 1, "MP2": 1, "CCSD(T)": 1}, "next_configuration_eV": 0.03, "starts_tried": 29}, {"distance_Å": 3.75, "screening": -1.7e-06, "electrons": "45 σ, 49 π, 17 δ", "spin": 3, "S²": 3.75, "highest_filled_level_eV": -2.82, "dipole_D": -1.32, "spin_in_other_methods": {"LDA": 1, "PBE0": 1, "ωB97M-V": 1, "MP2": 1, "CCSD(T)": 1}, "next_configuration_eV": 0.03, "starts_tried": 23}]}, "convergence_with_the_basis": [{"distance_Å": 0.5, "r²SCAN_eV": {"double_zeta": 3885.8, "triple_zeta": 3818.2, "quadruple_zeta": 3786.0}, "triple_over_quadruple_in_%": 0.8}, {"distance_Å": 1.0, "r²SCAN_eV": {"double_zeta": 354.8, "triple_zeta": 346.1, "quadruple_zeta": 343.1}, "triple_over_quadruple_in_%": 0.9}, {"distance_Å": 1.8, "r²SCAN_eV": {"double_zeta": 24.86, "triple_zeta": 24.58, "quadruple_zeta": 24.36}, "triple_over_quadruple_in_%": 0.9}, {"distance_Å": 2.4, "r²SCAN_eV": {"double_zeta": 3.365, "triple_zeta": 3.344, "quadruple_zeta": 3.303}, "triple_over_quadruple_in_%": 1.2}], "against_VASP": {"about": "How close VASP's PAW files can come. These are other runs than those above: r²SCAN without spin and with Fermi smearing of 0.3 eV, for the pair and its atoms, so that both codes treat spin and occupations alike. The values are free energies. VASP had its PBE-made files, a cubic box of 11 Å and the stated cutoff. Its error is against PySCF with all electrons, and includes those of its frozen cores, its overlapping spheres, its cutoff and its box, and that of PySCF's basis. The box's reached 3.5% in tests with Cs, at 3 eV. VASP's error is given as a percentage only where the all-electron repulsion is over 3 eV. A null is a run that didn't converge or finish, as VASP's may not where its spheres overlap far.", "values": [{"distance_Å": 1.1, "all_electrons_eV": 239.5, "VASP_eV": {"Xe and La_s at 400 eV": 212.3, "Xe and La at 400 eV": 244.8, "Xe_sv_GW and La_GW at 900 eV": 230.6}, "error_in_%": {"Xe and La_s at 400 eV": -11.4, "Xe and La at 400 eV": 2.2, "Xe_sv_GW and La_GW at 900 eV": -3.7}}, {"distance_Å": 1.2, "all_electrons_eV": 170.5, "VASP_eV": {"Xe and La_s at 400 eV": 160.2, "Xe and La at 400 eV": 179.7, "Xe_sv_GW and La_GW at 900 eV": 166.3}, "error_in_%": {"Xe and La_s at 400 eV": -6.0, "Xe and La at 400 eV": 5.4, "Xe_sv_GW and La_GW at 900 eV": -2.4}}, {"distance_Å": 1.3, "all_electrons_eV": 123.2, "VASP_eV": {"Xe and La_s at 400 eV": 121.1, "Xe and La at 400 eV": 131.8, "Xe_sv_GW and La_GW at 900 eV": 121.0}, "error_in_%": {"Xe and La_s at 400 eV": -1.7, "Xe and La at 400 eV": 7.0, "Xe_sv_GW and La_GW at 900 eV": -1.7}}, {"distance_Å": 1.4, "all_electrons_eV": 89.85, "VASP_eV": {"Xe and La_s at 400 eV": 91.46, "Xe and La at 400 eV": 96.92, "Xe_sv_GW and La_GW at 900 eV": 88.78}, "error_in_%": {"Xe and La_s at 400 eV": 1.8, "Xe and La at 400 eV": 7.9, "Xe_sv_GW and La_GW at 900 eV": -1.2}}, {"distance_Å": 1.5, "all_electrons_eV": 65.78, "VASP_eV": {"Xe and La_s at 400 eV": 68.84, "Xe and La at 400 eV": 71.27, "Xe_sv_GW and La_GW at 900 eV": 65.39}, "error_in_%": {"Xe and La_s at 400 eV": 4.6, "Xe and La at 400 eV": 8.3, "Xe_sv_GW and La_GW at 900 eV": -0.6}}, {"distance_Å": 1.6, "all_electrons_eV": 47.71, "VASP_eV": {"Xe and La_s at 400 eV": 51.42, "Xe and La at 400 eV": 51.71, "Xe_sv_GW and La_GW at 900 eV": 47.61}, "error_in_%": {"Xe and La_s at 400 eV": 7.8, "Xe and La at 400 eV": 8.4, "Xe_sv_GW and La_GW at 900 eV": -0.2}}, {"distance_Å": 1.8, "all_electrons_eV": 24.49, "VASP_eV": {"Xe and La_s at 400 eV": 27.72, "Xe and La at 400 eV": 26.57, "Xe_sv_GW and La_GW at 900 eV": 24.39}, "error_in_%": {"Xe and La_s at 400 eV": 13.2, "Xe and La at 400 eV": 8.5, "Xe_sv_GW and La_GW at 900 eV": -0.4}}, {"distance_Å": 2.0, "all_electrons_eV": 12.58, "VASP_eV": {"Xe and La_s at 400 eV": 14.32, "Xe and La at 400 eV": 13.51, "Xe_sv_GW and La_GW at 900 eV": 12.47}, "error_in_%": {"Xe and La_s at 400 eV": 13.9, "Xe and La at 400 eV": 7.5, "Xe_sv_GW and La_GW at 900 eV": -0.8}}, {"distance_Å": 2.2, "all_electrons_eV": 6.413, "VASP_eV": {"Xe and La_s at 400 eV": 7.166, "Xe and La at 400 eV": 6.809, "Xe_sv_GW and La_GW at 900 eV": 6.344}, "error_in_%": {"Xe and La_s at 400 eV": 11.7, "Xe and La at 400 eV": 6.2, "Xe_sv_GW and La_GW at 900 eV": -1.1}}, {"distance_Å": 2.4, "all_electrons_eV": 3.193, "VASP_eV": {"Xe and La_s at 400 eV": 3.503, "Xe and La at 400 eV": 3.36, "Xe_sv_GW and La_GW at 900 eV": 3.15}, "error_in_%": {"Xe and La_s at 400 eV": 9.7, "Xe and La at 400 eV": 5.2, "Xe_sv_GW and La_GW at 900 eV": -1.3}}]}, "notes_on_the_results": {"doubts": ["At 1.1, 1.4 Å a coupled-cluster amplitude is over 0.25, so one determinant describes the pair poorly, and MP2 and CCSD(T) are less sure there."]}, "run_times": ["a free atom's levels in PySCF, in r²SCAN and then Hartree–Fock, to choose its frozen core, 2 runs (1 atoms): 4 to 38 s each on 16 vCPUs (AMD EPYC).", "all-electron runs of a free atom in PySCF: a search of its configurations in r²SCAN, and then LDA, PBE0, ωB97M-V, Hartree–Fock, MP2 and CCSD(T), 2 runs (1 atoms): 33 to 1,109 s each on 16 vCPUs (AMD EPYC, Intel Xeon).", "all-electron runs of the pair at each distance in PySCF: a search of its configurations in r²SCAN, and then LDA, PBE0, ωB97M-V, Hartree–Fock, MP2 and CCSD(T) (2 atoms): 16,802 s on 32 vCPUs (AMD EPYC).", "a search of the pair's configurations, in all-electron Hartree–Fock in PySCF (2 atoms): 7,948 s on 32 vCPUs (AMD EPYC).", "all-electron runs of a free atom in PySCF, from each high-spin filling of its s and d orbitals: r²SCAN, LDA, PBE0, ωB97M-V, Hartree–Fock, MP2 and CCSD(T) (1 atoms): 570 s on 16 vCPUs (AMD EPYC).", "all-electron r²SCAN single points without spin in PySCF, of the pair and its atoms (2 atoms): 274 s on 16 vCPUs (AMD EPYC)."]}